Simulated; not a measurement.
{"formula": "C7H13N3O3", "space_group": "P-1", "property": "electric field gradients and quadrupole couplings", "method": {"name": "r²SCAN+rVV10", "program": "dft", "known_error": "In our tests on 74 crystals, 83 quadrupole couplings of various elements lay typically 10% from the measured ones, and within 25% four times in five, though small ones can be far off."}, "notes": ["The gradients are for atoms at rest. Vzz is the tensor's principal value of largest size. A coupling is the size of eQVzz/h, for the isotope's tabulated quadrupole moment Q (Stone, IAEA, INDC(NDS)-0833, 2021). A site's number counts its element's sites in the structure's order.", "Our tests had no ²H, and no ¹⁴N in a molecule. Where water or a CH₃, NH₃ or NH₄ group turns, a measured coupling is an average, and can be far smaller.", "The remaining notes are on the crystal's structure and ground state.", "In a crystal of molecules, the gap in r²SCAN+rVV10 was typically 35 to 45% narrower than by G₀W₀ in our tests."], "caution": "Some of these results are doubtful; see the notes after them.", "values": {"sites": {"C1": {"Vzz_1e21_V_per_m2": 3.15, "asymmetry": 0.25}, "C2": {"Vzz_1e21_V_per_m2": 2.5, "asymmetry": 0.22}, "C3": {"Vzz_1e21_V_per_m2": 3.17, "asymmetry": 0.22}, "C4": {"Vzz_1e21_V_per_m2": 3.16, "asymmetry": 0.2}, "C5": {"Vzz_1e21_V_per_m2": 2.95, "asymmetry": 0.37}, "C6": {"Vzz_1e21_V_per_m2": -0.94, "asymmetry": 0.81}, "C7": {"Vzz_1e21_V_per_m2": 2.71, "asymmetry": 0.72}, "H1": {"Vzz_1e21_V_per_m2": 2.65, "asymmetry": 0.07, "isotope": "2H", "quadrupole_coupling_size_MHz": 0.183, "highest_NQR_line_MHz": 0.14}, "H2": {"Vzz_1e21_V_per_m2": 2.73, "asymmetry": 0.04, "isotope": "2H", "quadrupole_coupling_size_MHz": 0.188, "highest_NQR_line_MHz": 0.143}, "H3": {"Vzz_1e21_V_per_m2": 2.7, "asymmetry": 0.06, "isotope": "2H", "quadrupole_coupling_size_MHz": 0.187, "highest_NQR_line_MHz": 0.143}, "H4": {"Vzz_1e21_V_per_m2": 2.66, "asymmetry": 0.05, "isotope": "2H", "quadrupole_coupling_size_MHz": 0.184, "highest_NQR_line_MHz": 0.14}, "H5": {"Vzz_1e21_V_per_m2": 2.31, "asymmetry": 0.24, "isotope": "2H", "quadrupole_coupling_size_MHz": 0.16, "highest_NQR_line_MHz": 0.129}, "H6": {"Vzz_1e21_V_per_m2": 2.68, "asymmetry": 0.04, "isotope": "2H", "quadrupole_coupling_size_MHz": 0.185, "highest_NQR_line_MHz": 0.14}, "H7": {"Vzz_1e21_V_per_m2": 2.58, "asymmetry": 0.06, "isotope": "2H", "quadrupole_coupling_size_MHz": 0.178, "highest_NQR_line_MHz": 0.136}, "H8": {"Vzz_1e21_V_per_m2": 2.69, "asymmetry": 0.03, "isotope": "2H", "quadrupole_coupling_size_MHz": 0.186, "highest_NQR_line_MHz": 0.141}, "H9": {"Vzz_1e21_V_per_m2": 2.71, "asymmetry": 0.03, "isotope": "2H", "quadrupole_coupling_size_MHz": 0.187, "highest_NQR_line_MHz": 0.142}, "H10": {"Vzz_1e21_V_per_m2": 2.62, "asymmetry": 0.06, "isotope": "2H", "quadrupole_coupling_size_MHz": 0.181, "highest_NQR_line_MHz": 0.138}, "H11": {"Vzz_1e21_V_per_m2": 2.12, "asymmetry": 0.2, "isotope": "2H", "quadrupole_coupling_size_MHz": 0.147, "highest_NQR_line_MHz": 0.117}, "H12": {"Vzz_1e21_V_per_m2": 2.5, "asymmetry": 0.21, "isotope": "2H", "quadrupole_coupling_size_MHz": 0.173, "highest_NQR_line_MHz": 0.139}, "H13": {"Vzz_1e21_V_per_m2": 2.73, "asymmetry": 0.03, "isotope": "2H", "quadrupole_coupling_size_MHz": 0.189, "highest_NQR_line_MHz": 0.143}, "O1": {"Vzz_1e21_V_per_m2": 13.3, "asymmetry": 0.36, "isotope": "17O", "quadrupole_coupling_size_MHz": 8.21, "highest_NQR_line_MHz": 2.41}, "O2": {"Vzz_1e21_V_per_m2": 11.1, "asymmetry": 0.96, "isotope": "17O", "quadrupole_coupling_size_MHz": 6.87, "highest_NQR_line_MHz": 1.83}, "O3": {"Vzz_1e21_V_per_m2": 11.4, "asymmetry": 0.99, "isotope": "17O", "quadrupole_coupling_size_MHz": 7.04, "highest_NQR_line_MHz": 1.86}, "N1": {"Vzz_1e21_V_per_m2": -9.76, "asymmetry": 0.06, "Vzz_axis": "at 82° to its shortest bond (to C)", "isotope": "14N", "quadrupole_coupling_size_MHz": 4.82, "highest_NQR_line_MHz": 3.69}, "N2": {"Vzz_1e21_V_per_m2": -7.65, "asymmetry": 0.55, "Vzz_axis": "at 81° to the line to its nearest atom, an H", "isotope": "14N", "quadrupole_coupling_size_MHz": 3.78, "highest_NQR_line_MHz": 3.36}, "N3": {"Vzz_1e21_V_per_m2": -8.22, "asymmetry": 0.48, "Vzz_axis": "at 72° to the line to its nearest atom, an H", "isotope": "14N", "quadrupole_coupling_size_MHz": 4.06, "highest_NQR_line_MHz": 3.54}}}, "structure": {"cell": {"a": 7.231, "b": 8.174, "c": 7.954, "alpha": 107.73, "beta": 109.19, "gamma": 96.04}, "sites": [["C", "2i", 0.0341, 0.3895, 0.2384], ["C", "2i", 0.1074, 0.6879, 0.3089], ["C", "2i", 0.1227, 0.1273, 0.766], ["C", "2i", 0.251, 0.4477, 0.8393], ["C", "2i", 0.2583, 0.4668, 0.3578], ["C", "2i", 0.2774, 0.2617, 0.7567], ["C", "2i", 0.4298, 0.0692, 0.2214], ["H", "2i", 0.0031, 0.3179, 0.0875], ["H", "2i", 0.0369, 0.6976, 0.7093], ["H", "2i", 0.1262, -0.0063, 0.686], ["H", "2i", 0.1553, 0.1367, 0.9138], ["H", "2i", 0.2016, 0.9421, 0.3389], ["H", "2i", 0.2606, 0.2327, 0.6083], ["H", "2i", 0.2857, 0.4884, 0.9935], ["H", "2i", 0.2936, 0.4774, 0.5061], ["H", "2i", 0.3535, 0.3906, 0.3017], ["H", "2i", 0.3483, 0.5447, 0.818], ["H", "2i", 0.3731, 0.8952, 0.9703], ["H", "2i", 0.414, 0.7386, 0.4458], ["H", "2i", 0.4283, 0.2511, 0.8344], ["O", "2i", 0.3224, 0.9172, 0.0783], ["O", "2i", 0.3829, 0.1062, 0.366], ["O", "2i", 0.4335, 0.8346, 0.7948], ["N", "2i", 0.0435, 0.4503, 0.7397], ["N", "2i", 0.0797, 0.8465, 0.3163], ["N", "2i", 0.2861, 0.6433, 0.3472]], "relaxed_in": "r²SCAN+rVV10", "starting_structure": "a measured one from the Crystallography Open Database"}, "ground_state": {"method": "r²SCAN+rVV10", "program": "dft", "energy_above_hull_meV_per_atom": 117, "magnetic_order": "none"}, "notes_on_the_results": {"notes": ["By Löwdin's projections, N1's p orbital along the axis of Vzz holds 1.62 electrons, and the two across it 1.16 each on average; N2's p orbital along the axis of Vzz holds 1.61 electrons, and the two across it 1.24 each on average; N3's p orbital along the axis of Vzz holds 1.63 electrons, and the two across it 1.22 each on average. These counts move charge from anions to cations, so they compare only between sites with like neighbours, and to about 0.03 electron. In our tests such counts followed large changes of a gradient, but not always those of about 10%.", "Where the asymmetry is near 1, Vzz's sign and axis say little.", "The remaining notes are on the crystal's structure and ground state.", "Its volume ends 6% smaller than in the measured structure from which it began. The calculation leaves out thermal and zero-point expansion."]}, "run_times": {"this_property": ["r²SCAN+rVV10 single point with electric field gradients (52 atoms, 100 k-points): 36 s on 16 vCPUs (Intel Xeon).", "r²SCAN+rVV10 single point (52 atoms, 100 k-points): 43 s on 16 vCPUs (Intel Xeon).", "Together these used 21 vCPU-minutes."]}}